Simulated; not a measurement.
{"formula": "NiSnSbO6", "space_group": "C2/c", "property": "Mössbauer parameters", "of": {"nucleus": "121Sb"}, "method": {"name": "r²SCAN", "program": "dft", "known_error": "In our tests its isomer shifts missed 16 measured ones by 0.5 mm/s on average, and its quadrupole couplings missed 83 measured ones of various elements, three of them Sb's, by 10% in the median."}, "notes": ["The parameters are for atoms at rest. Velocities are for the γ ray of 37.13 keV. They are calculated without the U, on the structure and in the magnetic order that r²SCAN+U gave. The coupling is eQVzz, for the ground level's tabulated quadrupole moment Q of −543 mb (Stone, IAEA, INDC(NDS)-0833, 2021).", "The hyperfine field rests on the calculated magnetic order, leaves out its orbital and dipolar parts, and isn't given as a value. At Sb in Pd₂MnSb it was 15% too large (Phys. Rev. C 13, OSTI 7362589).", "The isomer shift is against InSb, from the density at the nucleus by a straight line that is fitted to the measured shifts of 16 sites. In our tests that line put InSb itself at +0.47 mm/s, and not at zero. How well it ranks similar crystals hasn't been tested.", "Spin–orbit coupling is left out, which can move the gradients at and beside Sn and Sb. In our tests it moved some heavy elements' by next to nothing, and Bi's in Bi₂Se₃ by over half.", "The gradients are those of the magnetic state, whose order, uneven filling of the orbitals or slight distortion can give a site a gradient or an asymmetry that the structure's symmetry forbids.", "Where the asymmetry is near 1, the signs and Vzz's axis say little.", "The remaining notes are on the crystal's structure and ground state.", "In our tests on oxides, the gap in r²SCAN with a U missed measured ones by 0.5 eV on average, and was about as often too wide as too narrow.", "r²SCAN+U can choose the wrong magnetic order, or give one to a crystal that really has none."], "caution": "The crystal's structure or ground state is in some doubt; see the notes after the results.", "structure": {"cell": {"a": 5.377, "b": 9.015, "c": 8.562, "beta": 94.18}, "sites": [["Ni", "4a", 0, 0, 0], ["Sn", "4e", 0, 0.3281, 0.25], ["Sb", "4e", 0, 0.6733, 0.25], ["O", "8f", 0.1322, 0.4945, 0.6176], ["O", "8f", 0.1582, 0.1702, 0.63], ["O", "8f", 0.1736, 0.1641, 0.1313]], "relaxed_in": "r²SCAN+U (U = 2.4 eV on Ni)", "starting_structure": "a calculated one from the Alexandria database"}, "values": {"sites": {"Sb": {"isomer_shift_mm_per_s": 7.69, "quadrupole_coupling_mm_per_s": 2.95, "Vzz_1e21_V_per_m2": 6.73, "asymmetry": 0.98, "contact_hyperfine_field_T": null}}}, "ground_state": {"method": "r²SCAN+U", "program": "dft", "energy_above_hull_meV_per_atom": 207, "magnetic_order": "antiferromagnetic", "kind_of_order_is_decided_in_this_method": false}, "notes_on_the_results": {"notes": ["At Sb the asymmetry is so near 1 that the quadrupole coupling and Vzz have no sign.", "At Sb the calculation gives a contact hyperfine field of size 7.5 T.", "By Löwdin's projections, Sb's valence shell holds 1.00 s and 1.76 p electrons, of which the p orbital along the axis of Vzz holds 0.58 electrons, and the two across it 0.59 each on average. These counts move charge from anions to cations, so they compare only between sites with like neighbours, and to about 0.03 electron. In our tests an imbalance of under 0.2 electron followed the gradient poorly. In a few test crystals an s electron was worth about −19 mm/s of shift, and a p electron +1.", "The remaining notes are on the crystal's structure and ground state.", "The crystal's relaxation began in space group P-31c with 18 atoms in the primitive cell, and didn't keep that symmetry.", "Against the structure on which the magnetic orders were first compared, the lowest one's relaxation strains the crystal by up to 4.7% and shifts atoms by up to 0.16 Å."]}, "run_times": {"this_property": ["r²SCAN single point, 2 runs (36 atoms, spin-polarised): 14 s (24 k-points) and 28 s (84 k-points) on 16 vCPUs (AMD EPYC).", "r²SCAN single point with electric field gradients (36 atoms, 84 k-points, spin-polarised): 40 s on 16 vCPUs (AMD EPYC).", "r²SCAN single point (36 atoms, 84 k-points, spin-polarised): 53 s on 16 vCPUs (AMD EPYC).", "Together these used 36 vCPU-minutes."]}}